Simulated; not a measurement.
{"formula": "TbBS3", "space_group": "Pna2_1", "property": "dielectric response", "method": {"name": "r²SCAN perturbation theory, at 0 K", "program": "our DFT code", "known_error": "In our tests against measurements, in r²SCAN, electronic permittivities of main-group and closed-shell compounds were typically 4% too high (65 crystals), and static ones under 20 were 4% off (85, mostly measured at room temperature), but no tested crystal had 4f in the core without being an oxide."}, "notes": ["The indices and the reflectance, at normal incidence, hold well below the gap and above the vibrations, and the polarisability is by Clausius and Mossotti's relation. A single permittivity is a mean over directions, and the single index and the reflectance follow from the mean electronic permittivity. The principal indices are listed lowest first, and the birefringence is their spread.", "Tensors have x along a and y in the plane of a and b, and a Born tensor is that of the atom at its site's listed position, with a row for each direction of the field. An element's sites are numbered in the structure's order.", "The listed frequencies are harmonic, at Γ and transverse, with each degenerate set given once. Stability away from Γ wasn't calculated.", "The static permittivity is for a cell that keeps its shape, so it leaves out any part from a piezoelectric strain.", "The remaining notes are on the crystal's structure and ground state.", "Tb is calculated as trivalent, with its 4f electrons held in the core, so their moment and levels are left out. Its PAW file is pslibrary's, regenerated with an added f projector that was set by agreement with VASP.", "The gap in r²SCAN is usually too narrow, but the 4f levels that are left out, above all Pr's and Tb's, can really lie inside a wide gap, and make the real one narrower still."], "values": {"static_permittivity": 13.2, "electronic_permittivity": 6.24, "ionic_permittivity": 6.93, "refractive_index": 2.5, "principal_refractive_indices": [2.45, 2.516, 2.528], "birefringence": 0.078, "reflectance_below_the_gap": 0.183, "electronic_polarisability_Å3_per_formula_unit": 14.6, "static_permittivity_tensor": [[12.5, 0, 0], [0, 14.5, 0], [0, 0, 12.5]], "electronic_permittivity_tensor": [[6.0, 0, 0], [0, 6.33, 0], [0, 0, 6.39]], "born_charges_e": [{"site": "Tb", "mean": 3.98, "tensor": [[3.9, -0.08, -0.36], [-0.08, 4.09, -0.55], [0.11, -0.48, 3.94]]}, {"site": "B", "mean": 1.74, "tensor": [[1.41, -0.91, 0.88], [-0.73, 1.96, 0.31], [0.83, 0.71, 1.86]]}, {"site": "S1", "mean": -1.94, "tensor": [[-2.27, -0.41, 0.77], [-0.34, -2.01, -0.08], [0.8, 0.02, -1.53]]}, {"site": "S2", "mean": -1.94, "tensor": [[-1.27, 0.53, 0.08], [0.53, -2.01, -0.11], [-0.1, -0.3, -2.54]]}, {"site": "S3", "mean": -1.85, "tensor": [[-1.78, -0.36, -0.01], [-0.36, -2.03, -0.52], [0.07, -0.56, -1.73]]}], "infrared_active_frequencies_cm-1": [75, 79, 85, 92, 97, 114, 130, 131, 135, 138, 150, 153, 162, 165, 175, 183, 187, 198, 204, 214, 216, 225, 232, 242, 283, 288, 292, 305, 306, 317, 418, 423, 424, 456, 460, 461, 803, 806, 818, 861, 881, 881], "permittivity_that_each_adds": [0.02, 0.0, 0.03, 1.08, 0.1, 0.02, 0.48, 0.24, 1.54, 1.0, 0.24, 0.12, 0.05, 0.16, 0.13, 0.45, 0.0, 0.02, 0.05, 0.31, 0.09, 0.0, 0.0, 0.03, 0.0, 0.17, 0.03, 0.02, 0.05, 0.0, 0.01, 0.01, 0.06, 0.0, 0.0, 0.0, 0.15, 0.04, 0.03, 0.11, 0.0, 0.08], "other_optical_frequencies_cm-1": [70, 86, 102, 146, 165, 173, 190, 194, 225, 280, 335, 423, 456, 813, 871], "highest_polar_longitudinal_frequency_cm-1": 900}, "structure": {"cell": {"a": 7.192, "b": 6.145, "c": 8.729}, "sites": [["Tb", "4a", 0.1213, 0.0535, 0], ["B", "4a", 0.1419, 0.6022, 0.1679], ["S", "4a", 0.0088, 0.373, 0.5041], ["S", "4a", 0.1746, 0.8274, 0.3014], ["S", "4a", 0.2079, 0.8656, 0.6955]], "relaxed_in": "r²SCAN", "starting_structure": "a measured one from the Crystallography Open Database"}, "ground_state": {"method": "r²SCAN", "program": "our DFT code", "energy_above_hull_meV_per_atom": 15, "magnetic_order_without_4f_moments": "none"}, "notes_on_the_results": {"notes": ["Of the 6.93 that the ions add to the mean permittivity, 1.54 comes from the vibration at 135 cm⁻¹ (kinetic energy 61% S and 32% Tb), 1.08 from that at 92 cm⁻¹ (71% Tb and 27% S) and 1.00 from that at 138 cm⁻¹ (66% S and 26% Tb). The polar vibrations' mean frequency, weighted by what each adds and taken over inverse squares, is 135 cm⁻¹.", "The lowest optical vibration's kinetic energy is 94% Tb, and the highest one's 84% B and 16% S."]}, "run_times": {"this_property": ["Our DFT code, r²SCAN DFPT Γ-point phonons, permittivity and Born charges with their ground state (20 atoms, 54 k-points, 360-point k-mesh for the field's response in a reduced basis): 12 min on 16 vCPUs (AMD EPYC)."]}}